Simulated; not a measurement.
{"formula": "Cs2SeCl6", "space_group": "Fm-3m", "property": "lattice thermal conductivity", "of": {"temperature_K": 600}, "method": {"name": "the phonons' Boltzmann equation with three-phonon, four-phonon and isotope scattering, and wave-like tunnelling between branches, on forces from r²SCAN+rVV10", "program": "The DFT code, phono3py 4.13 and FourPhonon 1.3, with our own scripts for the force constants", "known_error": "In our tests near 300 K, some in PBEsol, crystals that were too anharmonic for this method or had imaginary modes came out at 0.3 to 4 times the measured value."}, "notes": ["Wavevectors q are in the reciprocal axes of the conventional cell.", "The remaining notes are on the crystal's structure and ground state.", "The gap of a halide in r²SCAN+rVV10 is typically 25 to 35% too narrow, by our tests."], "caution": "Some of these results are doubtful; see the notes after them.", "structure": {"cell": {"a": 10.204}, "sites": [["Cs", "8c", 0.25, 0.25, 0.25], ["Se", "4a", 0, 0, 0], ["Cl", "24e", 0.2373, 0, 0]], "relaxed_in": "r²SCAN+rVV10", "starting_structure": "a measured one from the Crystallography Open Database"}, "values": {"conductivity_W_per_m_K": null}, "ground_state": {"method": "r²SCAN+rVV10", "program": "dft", "energy_above_hull_meV_per_atom": 0, "magnetic_order": "none"}, "notes_on_the_results": {"notes": ["The conductivity isn't settled, since in displacements as large as thermal motion's at 600 K the cubic forces are 30.4% of the harmonic ones, and we trust force constants of the lattice at rest only up to 30%. The fitted force constants give no imaginary phonon.", "Its phonons' widths are on average 11.7% of their frequencies, where we trust this perturbation theory only up to 8%. Without four-phonon scattering, whose calculated rates are unsure once they are so high, the mean width would be 7.1%. The solution itself came to 0.47 W/(m K), as a mean over directions. That and the figures below may be far off, and count as no values. In our tests, crystals that were too anharmonic mostly came out at 0.4 to 0.9 times their measured conductivities, but CuI at 4 times. The force constants were fitted to the forces in 56 randomly displaced supercells, with Born charges found by perturbation theory with r²SCAN.", "The heat capacity is 1.39 MJ/(m³ K). In displacements as large as classical thermal motion's, the cubic forces are 30% of the harmonic ones. The strongest bonds set that figure, which says little of a loosely held atom. Over all the modes, most of which carry little heat, the phonons' widths are on average 11.7% of their frequencies, and would be 7.1% without four-phonon scattering. Four-phonon collisions make 27% of the scattering of those that carry the heat.", "Half of the heat is carried by phonons below 36 cm⁻¹, and nine tenths below 276, in a spectrum that reaches 308 and whose widest gap runs from 167 to 228. Half is carried by free paths of over 3.5 nm, in modes that hold 1.9% of the heat capacity. Half is carried by phonons that are faster than 1.6 km/s, and half by those that live longer than 2.1 ps. These medians follow whichever modes still carry the heat, so more scattering can raise them.", "By frequency, in steps of 50 cm⁻¹ from zero, the shares of the heat are 66, 10, 0, 1, 6 and 16%, with 1% above 300. By branch, counted from the lowest at each wavevector, the first 6 carry 21, 20, 26, 1, 1 and 5%, and the other 21 together 26%.", "These are the 8 modes with the largest shares of the heat on this mesh of 1,331 wavevectors, each with its number of equivalent wavevectors, its frequency, speed and lifetime, and their joint share: branch 3 at q = (1/11, 1/11, 1/11), ×8, 15 cm⁻¹, 2.9 km/s, 13 ps, 5.4%; branch 3 at q = (2/11, 0, 0), ×6, 16 cm⁻¹, 2.6 km/s, 19 ps, 4.7%; branch 2 at q = (1/11, 1/11, 1/11), ×8, 8 cm⁻¹, 1.5 km/s, 24 ps, 2.6%; branch 1 at q = (1/11, 1/11, 1/11), ×8, 8 cm⁻¹, 1.5 km/s, 24 ps, 2.6%; branch 1 at q = (2/11, 2/11, 0), ×12, 11 cm⁻¹, 1.4 km/s, 23 ps, 2.4%; branch 3 at q = (3/11, 1/11, 1/11), ×24, 27 cm⁻¹, 2.7 km/s, 3.0 ps, 2.3%; branch 1 at q = (3/11, 1/11, 1/11), ×24, 16 cm⁻¹, 1.7 km/s, 7.6 ps, 2.3%; branch 3 at q = (2/11, 2/11, 0), ×12, 24 cm⁻¹, 2.7 km/s, 4.5 ps, 1.9%. The modes nearest Γ also stand for the longer waves that the mesh misses, so their shares, and those of the lowest frequencies, depend on the mesh. The four-phonon rates are sampled at random, so the lifetime and share of a mode that is scattered mostly that way can be far off.", "It would be 37% higher without four-phonon scattering, 1% higher with one isotope of each element, and 1% lower by relaxation times, which treat every collision as resisting the flow. Tunnelling between modes gives 28% of it, or 0.13 W/(m K), which is left out of the shares of the heat above. Our own correction for the longest sound waves, which phono3py's mesh samples poorly, gives 7% of the conductivity. In grains of 100 nm, whose walls scatter every phonon, it is 0.44 W/(m K), or 94% as much. That includes 0.13 W/(m K) of tunnelling, which was calculated again with the walls' scattering added to the modes' widths. Of the heat in those grains, tunnelling aside, half is carried below 37 cm⁻¹ and nine tenths below 277, and the lowest three branches carry 64%. Tunnelling isn't calculated again for the mean values without four-phonon scattering and with one isotope of each element, but is held at 0.13 W/(m K).", "By the fitted force constants, the lowest optical mode at Γ is 56 cm⁻¹, with 97% of its kinetic energy on Cs; and the lowest mode of the waves that double the cell, at L, is 32 cm⁻¹, moving the atoms mostly across the wavevector, with 51% of its kinetic energy on Cs, 33% on Cl and 16% on Se. Under 40 cm⁻¹ the fit can be off by tens of cm⁻¹, and can hide a weak instability. A mode can be low because its atoms are heavy, so these shares needn't show which atom is held most loosely.", "At 600 K its phonons are strongly damped. Heat then also shifts their frequencies, which is left out, and can change the value by a third or more.", "A separate calculation of its harmonic spectrum, by frozen waves, found no imaginary mode at its own wavevectors."]}, "run_times": {"this_property": ["Drawing of randomly displaced supercells: 1 s on 4 vCPUs (Intel Xeon).", "r²SCAN+rVV10 single point, 40 runs: from 12 s (27 atoms, 4 k-points) to 23 s (36 atoms, 4 k-points) on 4 vCPUs (AMD EPYC), summing to 11 min.", "r²SCAN+rVV10 single point, 20 runs: from 5 s (45 atoms, 4 k-points) to 15 s (45 atoms, 2×2×2 k-mesh) on 16 vCPUs (AMD EPYC), summing to 2.9 min.", "r²SCAN DFPT permittivity and Born charges with their ground state (9 atoms, 4×4×4 k-mesh, further k-points of its own for the field's response): 22 s on 4 vCPUs (AMD EPYC).", "phono3py and FourPhonon, phonon Boltzmann transport with three-phonon scattering and randomly sampled four-phonon processes, after a fit of force constants to given forces (9 atoms, 1,331 three-phonon q-points): 68 s on 16 vCPUs (AMD EPYC).", "Together these used 1.8 vCPU-hours."]}}